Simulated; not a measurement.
{"formula": "C15H13N3O2", "space_group": "P-1", "property": "Bader charges", "method": {"name": "r²SCAN+rVV10, with Bader's analysis of the density", "program": "our DFT code", "known_error": "In our tests on over 100 crystals, our DFT code's and VASP's mean charges of an element differed by 0.01 e in the median, and by about 0.3 e at most, in perchlorates, where our DFT code's match a calculation with all the electrons."}, "notes": ["Sites are numbered by element in the order of the structure's list, and are given only where an element's atoms differ by 0.05 e or more.", "A Bader charge is not an oxidation state: in a salt it's usually smaller, and in an alloy it also counts how the atoms share the space.", "Our own script averages the atoms' charges, and gives any maximum of the density on a bond between two like atoms of a non-metal or metalloid to those atoms.", "The remaining notes are on the crystal's structure and ground state.", "In a crystal of molecules, the gap in r²SCAN+rVV10 was typically 35 to 45% narrower than by G₀W₀ in our tests."], "values": {"mean_charges_e": {"C": 0.34, "H": 0.09, "O": -1.21, "N": -1.29}, "charges_of_unlike_sites_e": {"C1": 0.37, "C2": 1.62, "C3": 0.45, "C4": 2.16, "C5": -0.04, "C6": -0.01, "C7": 0.3, "C8": -0.03, "C9": -0.04, "C10": 0.02, "C11": 0.41, "C12": -0.03, "C13": -0.04, "C14": 0.0, "C15": -0.03, "H1": 0.05, "H2": 0.49, "H3": 0.04, "H4": 0.03, "H5": 0.08, "H6": 0.04, "H7": 0.09, "H8": 0.05, "H9": 0.09, "H10": 0.05, "H11": 0.04, "H12": 0.05, "H13": 0.07, "O1": -1.24, "O2": -1.19, "N1": -1.29, "N2": -1.26, "N3": -1.31}, "mean_basin_volumes_Å3": {"C": 9.5, "H": 6.5, "O": 14.5, "N": 13.6}}, "structure": {"cell": {"a": 6.506, "b": 8.821, "c": 11.244, "alpha": 103.58, "beta": 102.76, "gamma": 93.43}, "sites": [["C", "2i", 0.0089, 0.4565, 0.2992], ["C", "2i", 0.1402, 0.7668, 0.8735], ["C", "2i", 0.2043, 0.0106, 0.881], ["C", "2i", 0.2306, 0.7718, 0.1001], ["C", "2i", 0.2288, 0.1537, 0.8511], ["C", "2i", 0.2407, 0.8956, 0.4136], ["C", "2i", 0.2514, 0.0051, 0.008], ["C", "2i", 0.2784, 0.8507, 0.5264], ["C", "2i", 0.3002, 0.2886, 0.9492], ["C", "2i", 0.3208, 0.1383, 0.1064], ["C", "2i", 0.34, 0.8256, 0.3213], ["C", "2i", 0.3445, 0.2809, 0.0746], ["C", "2i", 0.4169, 0.7398, 0.5458], ["C", "2i", 0.4804, 0.7161, 0.3392], ["C", "2i", 0.4803, 0.3254, 0.5468], ["H", "2i", 0.0326, 0.5836, 0.3158], ["H", "2i", 0.0563, 0.5546, 0.8966], ["H", "2i", 0.0924, 0.5757, 0.6431], ["H", "2i", 0.1626, 0.4141, 0.3271], ["H", "2i", 0.1376, 0.9842, 0.3962], ["H", "2i", 0.1922, 0.1586, 0.7533], ["H", "2i", 0.2007, 0.9001, 0.6], ["H", "2i", 0.3204, 0.402, 0.9288], ["H", "2i", 0.3539, 0.1326, 0.2034], ["H", "2i", 0.37, 0.4101, 0.5312], ["H", "2i", 0.3963, 0.3884, 0.149], ["H", "2i", 0.4442, 0.705, 0.6337], ["H", "2i", 0.4447, 0.3362, 0.7348], ["O", "2i", 0.1882, 0.6323, 0.0863], ["O", "2i", 0.303, 0.8783, 0.2116], ["N", "2i", 0.09, 0.6108, 0.8332], ["N", "2i", 0.1355, 0.863, 0.8004], ["N", "2i", 0.2102, 0.8445, 0.003]], "relaxed_in": "r²SCAN+rVV10", "starting_structure": "a measured one from the Crystallography Open Database"}, "ground_state": {"method": "r²SCAN+rVV10", "program": "our DFT code", "energy_above_hull_meV_per_atom": 199, "magnetic_order": "none"}, "notes_on_the_results": {"notes": ["The basins leave out 2% of the cell, where the density is under 0.001 electrons per bohr³."]}, "run_times": {"this_property": ["Our DFT code, r²SCAN+rVV10 single point with Bader charges (66 atoms, 72 k-points): 44 s on 16 vCPUs (Intel Xeon)."]}}